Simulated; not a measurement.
{"formula": "LiSr2(CN2)Br3", "space_group": "Fd-3m", "property": "effective masses", "method": {"name": "r²SCAN without spin–orbit coupling or phonons, as the bare bands' conductivity masses, averaged over each edge's carriers at 300 K", "program": "The DFT code and BoltzTraP2 26.3.1", "known_error": "We have no test on bands as narrow as its holes', whose masses depend strongly on the functional, and whose real carriers often hop as small polarons, while in our tests the electrons' masses of 12 semiconductors were 8% off HSE06's."}, "notes": ["The distance to the next band is the least at one k-point, among the states within 0.1 eV of the edge.", "The remaining notes are on the crystal's structure and ground state.", "The gap in r²SCAN is typically 20 to 30% too narrow, by our tests."], "structure": {"origin_choice": 2, "cell": {"a": 14.632}, "sites": [["Li", "16c", 0, 0, 0], ["Sr", "32e", 0.2783, 0.2783, 0.2783], ["C", "16d", 0.5, 0.5, 0.5], ["N", "32e", 0.4517, 0.4517, 0.4517], ["Br", "48f", 0.3211, 0.125, 0.125]], "relaxed_in": "r²SCAN", "starting_structure": "a calculated one from the Materials Project"}, "values": {"electron_mass_mₑ": 0.39, "electron_density_of_states_mass_mₑ": 0.38, "effective_density_of_conduction_states_at_300_K_per_cm3": 6e+18, "conduction_bottom_at": "Γ", "distance_to_the_next_conduction_band_eV": 0.31, "hole_mass_mₑ": 7.2, "hole_density_of_states_mass_mₑ": 13, "effective_density_of_valence_states_at_300_K_per_cm3": 1.2e+21, "valence_top_at": "L", "distance_to_the_next_valence_band_eV": 0.0}, "ground_state": {"method": "r²SCAN", "program": "dft", "energy_above_hull_meV_per_atom": 0, "magnetic_order": "none"}, "notes_on_the_results": {"notes": ["The valence band comes within 0.02 eV of its top at Γ too."]}, "run_times": {"this_property": ["r²SCAN single point with band energies, 6 runs (36 atoms, 16 k-points): from 7 s (bands at 10 k-points) to 2.0 min (bands at 320 k-points) on 16 vCPUs (AMD EPYC), summing to 4.0 min.", "r²SCAN single point with band energies (36 atoms, 16 k-points, bands at 1 k-point): 17 s on 4 vCPUs (AMD EPYC).", "BoltzTraP2, band interpolation and Boltzmann transport (36 atoms, 11 bands, 79 irreducible k-points): 3 s on 4 vCPUs (Intel Xeon).", "Together these used 65 vCPU-minutes."]}}